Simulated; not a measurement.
{"formula": "VFe4Co", "space_group": "P4/mmm", "property": "relaxed structure and formation energy", "method": {"name": "r²SCAN", "program": "dft", "known_error": "On magnetic metals in our tests, it missed measured formation enthalpies by 0.08 eV per atom and volumes by 2% on average. Its competing phases and elements may have used one too. Put on one zero, their energies agreed within 0.13 meV per atom in nine of ten, but about one magnetic run in fifty ended in another state."}, "notes": ["A learned potential took the relaxation's first steps, and DFT finished it. No distortion of lower symmetry was looked for, except any that an order of spins or orbitals brings, so the crystal may be unstable against one.", "The hull is built from a list of measured and predicted phases of these elements, in the same method. Most of those were relaxed by a learned potential and then loosely by DFT, which in a few left the potential's cell as it was.", "In our tests the cohesive energies of 22 transition metals missed by 0.4 eV per atom on average, and a compound carries its elements' errors in proportion.", "The states at the Fermi level are averaged over about 0.1 eV.", "A label such as Fe1 counts that element's sites, in the structure's order.", "The formation energy is relative to bcc V, ferromagnetic bcc Fe and ferromagnetic fcc Co (lower in r²SCAN than its usual form).", "Our list of phases has no other structure of this formula, so none was compared.", "r²SCAN puts the magnetic metals Cr, Fe and Co too low in energy beside many of their compounds, so one that has been made can seem unstable, most of all where that element is among its competing phases. In our tests, the formation energies of CoSb, Co₂P, Zr₂Co, HfCo₂, FeGe, FeSi and Cr₃Si lay about 0.1 to 0.2 eV per atom above measured ones, but those of Pt's alloys with Cr or Fe (CrPt₃, FePt, FePt₃ and Fe₃Pt) lay about as far below.", "r²SCAN can give a metal moments that are too large, or that the real one lacks, and can choose the wrong order."], "values": {"formation_energy_eV_per_atom": -0.131, "energy_above_hull_meV_per_atom": 20, "cohesive_energy_eV_per_atom": 4.81, "band_gap_eV": 0.0, "states_at_fermi_level_per_eV_per_atom": 0.5, "unenhanced_sommerfeld_coefficient_mJ_per_K2_per_mol_of_atoms": 1.18, "density_g_per_cm3": 7.78, "volume_Å3_per_atom": 11.85, "magnetic_order": "ferrimagnetic", "kind_of_order_is_decided_in_this_method": true, "net_moment_μB_per_formula_unit": 10.45, "dimensions_of_bonding": 3, "is_polar": false, "nearest_neighbours_Å": {"Fe–Co": 2.46, "Fe–Fe": 2.5, "V–Fe": 2.5}, "neighbours": {"V": "10 Fe (8 at 2.50 and 2 at 2.89 Å) and 4 V at 2.88 Å", "Fe1": "4 Co at 2.46 Å, 9 Fe (4 at 2.50, 1 at 2.77 and 4 at 2.88 Å) and 1 V at 2.89 Å", "Fe2": "9 Fe (4 at 2.50, 4 at 2.88 and 1 at 2.90 Å), 4 V at 2.50 Å and 1 Co at 2.83 Å", "Co": "10 Fe (8 at 2.46 and 2 at 2.83 Å) and 4 Co at 2.88 Å"}, "lowest_mixture_of_other_formulas": [{"formula": "VFe3", "space_group": "Immm", "share_of_atoms": 0.476, "formation_energy_eV_per_atom": -0.115, "structure_is_from": "our own calculations"}, {"formula": "Fe9Co7", "space_group": "Pm-3m", "share_of_atoms": 0.381, "formation_energy_eV_per_atom": -0.205, "structure_is_from": "the Materials Project"}, {"formula": "VFe2", "space_group": "I4/mmm", "share_of_atoms": 0.143, "formation_energy_eV_per_atom": -0.127, "structure_is_by_analogy": true}], "energy_above_that_mixture_meV_per_atom": 20}, "structure": {"cell": {"a": 2.882, "c": 8.56}, "sites": [["V", "1a", 0, 0, 0], ["Fe", "2g", 0, 0, 0.3382], ["Fe", "2h", 0.5, 0.5, 0.1693], ["Co", "1d", 0.5, 0.5, 0.5]], "relaxed_in": "r²SCAN", "before_relaxation": {"source": "a calculated one from the Alexandria database", "space_group": "P4/mmm", "cell": {"a": 2.885, "c": 8.431}, "sites": [["V", "1a", 0, 0, 0], ["Fe", "2g", 0, 0, 0.3347], ["Fe", "2h", 0.5, 0.5, 0.166], ["Co", "1d", 0.5, 0.5, 0.5]]}}, "notes_on_the_results": {"notes": ["The relaxed crystal is itself among the listed phases, one from Alexandria."]}, "run_times": {"relaxation_and_ground_state": ["The learned potential PET-OMat, first guess at the structure, which DFT may not use (6 atoms): 9 s on 4 vCPUs (AMD EPYC).", "r²SCAN single point, 19 runs (spin-polarised): from 12 s (6 atoms, 128 k-points) to 4.1 min (6 atoms, 588 k-points, light settings) on 4 vCPUs (AMD EPYC), summing to 41 min.", "r²SCAN relaxation (6 atoms, 486 k-points, spin-polarised, 6 steps): 23 s on 4 vCPUs (AMD EPYC).", "r²SCAN relaxation, 2 runs (spin-polarised): 13 s (6 atoms, 1,152 k-points, 5 steps) and 24 s (12 atoms, 294 k-points, 7 steps) on 16 vCPUs (AMD EPYC).", "r²SCAN single point, 17 runs: from 6 s (6 atoms, 588 k-points, light settings) to 37 s (12 atoms, 300 k-points, spin-polarised, light settings) on 4 vCPUs (AMD EPYC), summing to 5.6 min.", "r²SCAN single point, 5 runs (12 atoms, spin-polarised): from 13 s (400 k-points, light settings) to 22 s (648 k-points) on 16 vCPUs (AMD EPYC), summing to 78 s.", "r²SCAN single point with band energies (6 atoms, 1,152 k-points, bands at 288 k-points, spin-polarised): 17 s on 16 vCPUs (AMD EPYC).", "Together these used 3.7 vCPU-hours."]}}